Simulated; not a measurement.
{"formula": "Tl2AgAlCl6", "space_group": "P-3m1", "property": "band gap", "method": {"name": "HSE06, without phonons or spin–orbit coupling, but for the values that name the coupling", "program": "dft", "known_error": "In our tests on ten halides of Tl or Pb, HSE06 without spin–orbit coupling missed the measured gap by 0.3 eV on average, either way."}, "notes": ["The change that spin–orbit coupling makes to the gap is from HSE06 made self-consistent with it.", "In our tests on five halides of Tl or Pb, HSE06's gap with the coupling was 0.4 to 1.0 eV narrower than the measured one."], "structure": {"cell": {"a": 6.838, "c": 6.527}, "sites": [["Tl", "2d", "1/3", "2/3", 0.3188], ["Ag", "1a", 0, 0, 0], ["Al", "1b", 0, 0, 0.5], ["Cl", "6i", 0.1614, 0.8386, 0.7059]], "relaxed_in": "r²SCAN+rVV10", "starting_structure": "a calculated one from the Alexandria database"}, "values": {"band_gap_eV": 4.62, "gap_type": "indirect, but nearly direct", "valence_top_at": "Γ", "conduction_bottom_at": "M", "least_direct_gap_eV": 4.65, "least_direct_gap_at": "Γ", "band_gap_with_spin_orbit_eV": 4.33, "gap_type_with_spin_orbit": "indirect", "least_direct_gap_with_spin_orbit_eV": 4.39}, "ground_state": {"method": "r²SCAN+rVV10", "program": "dft", "energy_above_hull_meV_per_atom": 39, "band_gap_eV": 3.66, "band_gap_with_spin_orbit_eV": 3.4, "magnetic_order": "none"}, "run_times": {"this_property": ["HSE06 single point with band energies, 2 runs (10 atoms): 12 s (18 k-points, bands at 1 k-point) and 25 s (3×3×3 k-mesh, bands at 4 k-points) on 16 vCPUs (Intel Xeon).", "HSE06+SOC single point with band energies (10 atoms, 18 k-points, bands at 1 k-point): 77 s on 16 vCPUs (Intel Xeon).", "Together these used 30 vCPU-minutes."]}}